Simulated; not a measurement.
{"formula": "Rb3KW2S8", "space_group": "P-3m1", "property": "effective masses", "method": {"name": "r²SCAN+rVV10 without spin–orbit coupling or phonons, as the bare bands' conductivity masses, averaged over each edge's carriers at 300 K", "program": "The DFT code and BoltzTraP2 26.3.1", "known_error": "In our tests against HSE06 with spin–orbit coupling, r²SCAN's mean masses were 8% off for the electrons of 12 semiconductors and 13% off for the holes of nine, which were mostly too light."}, "notes": ["A carrier's mass is the harmonic mean over directions.", "The distance to the next band is the least at one k-point, among the states within 0.1 eV of the edge.", "The remaining notes are on the crystal's structure and ground state.", "The gap in r²SCAN+rVV10 is typically 20 to 30% too narrow, by our tests."], "structure": {"cell": {"a": 7.316, "c": 9.564}, "sites": [["Rb", "1a", 0, 0, 0], ["Rb", "2d", "1/3", "2/3", 0.3614], ["K", "1b", 0, 0, 0.5], ["W", "2d", "1/3", "2/3", 0.7944], ["S", "2d", "1/3", "2/3", 0.0204], ["S", "6i", 0.171, 0.829, 0.7139]], "relaxed_in": "r²SCAN+rVV10", "starting_structure": "a calculated one from the Alexandria database"}, "values": {"electron_mass_mₑ": 2.0, "electron_masses_by_direction_mₑ": {"in the ab plane": 1.6, "along c": 4.7}, "electron_density_of_states_mass_mₑ": 5.0, "effective_density_of_conduction_states_at_300_K_per_cm3": 2.8e+20, "conduction_bottom_at": "M", "distance_to_the_next_conduction_band_eV": 0.06, "hole_mass_mₑ": 2.1, "hole_masses_by_direction_mₑ": {"in the ab plane": 1.6, "along c": 7.8}, "hole_density_of_states_mass_mₑ": 4.0, "effective_density_of_valence_states_at_300_K_per_cm3": 2e+20, "valence_top_at": "Γ", "distance_to_the_next_valence_band_eV": 0.02}, "ground_state": {"method": "r²SCAN+rVV10", "program": "dft", "energy_above_hull_meV_per_atom": 66, "magnetic_order": "none"}, "run_times": {"this_property": ["r²SCAN+rVV10 single point with band energies, 5 runs (14 atoms, 36 k-points): from 7 s (bands at 24 k-points) to 24 s (bands at 320 k-points) on 16 vCPUs (Intel Xeon), summing to 85 s.", "BoltzTraP2, band interpolation and Boltzmann transport (14 atoms, 10 bands, 384 irreducible k-points): 5 s on 4 vCPUs (Intel Xeon).", "Together these used 23 vCPU-minutes."]}}